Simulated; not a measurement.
{"formula": "WOF3", "space_group": "P2_12_12_1", "property": "altermagnetism and spin splitting", "method": {"name": "r²SCAN+U (U = 3 eV on W)", "program": "dft", "known_error": "Its classing of a given order agreed with a second analysis for all 137 antiferromagnets in our tests, and r²SCAN overstated the largest splitting by 40% in the one metal that we set against photoemission (Yang et al., arXiv:2405.12575)."}, "notes": ["In the calculated order, spins are parallel out to 3.75 Å, and opposed in all of the W–W pairs at 3.91 Å and in half at 4.93 Å. The real crystal's pattern can be another.", "A mean splitting is over a k-mesh with points where symmetry allows no splitting, which in our tests made it typically 5% too low, and can hide most of a small one.", "The remaining notes are on the crystal's structure and ground state.", "The gap in r²SCAN+U may be too narrow, but a U on Mo or W can also open a gap in a crystal that is really a metal.", "The magnetic orders were compared without spin–orbit coupling, which is strong on W, and can change which is lowest.", "r²SCAN+U can choose the wrong magnetic order, or give one to a crystal that really has none.", "A U can give moments to a compound with one d electron that really has none, as it does the metal SrVO₃, and VO₂, whose ions really pair."], "structure": {"cell": {"a": 5.103, "b": 5.555, "c": 9.226}, "sites": [["W", "4a", 0.1521, 0.1272, 0.1424], ["O", "4a", 0.0152, 0.3785, 0.2418], ["F", "4a", 0.0286, 0.8982, 0.7407], ["F", "4a", 0.1712, 0.6448, 0.4978], ["F", "4a", 0.2394, 0.1052, 0.5097]], "relaxed_in": "r²SCAN+U (U = 3 eV on W)", "starting_structure": "a calculated one from the Materials Project"}, "values": {"is_altermagnet": true, "largest_spin_moment_within_a_sphere_μB": 0.42, "wave_type": "d", "mean_splitting_in_the_top_1_eV_of_filled_states_eV": 0.001, "mean_splitting_in_the_bottom_1_eV_of_empty_states_eV": 0.003, "largest_splitting_in_those_filled_states_eV": 0.002, "is_clearly_below_other_sorts_of_order": true, "best_other_order_less_best_altermagnet_meV_per_magnetic_atom": 1.6}, "ground_state": {"method": "r²SCAN+U", "program": "dft", "energy_above_hull_meV_per_atom": 0, "magnetic_order": "antiferromagnetic"}, "notes_on_the_results": {"notes": ["It is an altermagnet, of d-wave type. No translation or inversion takes one spin's atoms to the other's, but a twofold screw rotation does. So the two spins' bands are split, with a sign that changes across two surfaces through Γ. Of the orders that were searched, the best that isn't an altermagnet lies 1.6 meV per W higher. That compares the best order of each sort on the structure and k-points of the search's rougher runs, and so leaves out what each gains by relaxing. An order that alternates from cell to cell is no altermagnet. For each of the 7 distinct ways to double the cell, the one that is most like this order was also run, with no atom moved from this order's own relaxed structure. The lowest of those, which alternates across the (100) planes, lies 1.6 meV per W higher. The energy that is given for the best other order counts the lowest of the doubled cells too.", "The splittings leave out spin–orbit coupling, and are between each band and the same band of the other spin at its k-point. Bands are paired in order of energy, which understates a splitting where they cross. Spin–orbit coupling can quench or turn the moments of W, so the real order is unsure."]}, "run_times": {"this_property": ["r²SCAN+U single point, 8 runs (spin-polarised): from 21 s (20 atoms, 96 k-points) to 98 s (40 atoms, 48 k-points) on 16 vCPUs, summing to 6.7 min."]}}